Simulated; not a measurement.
{"formula": "SrCu2S2", "space_group": "I4/mmm", "property": "relaxed structure and formation energy", "method": {"name": "r²SCAN", "program": "dft", "known_error": "On compounds other than oxides and halides in our tests, it missed measured formation enthalpies by 0.06 eV per atom and volumes by 1.6% on average. Its competing phases and elements may have used any of our builds. Put on one zero, their energies agreed within 0.13 meV per atom in nine of ten, but about one magnetic run in fifty ended in another state."}, "notes": ["A learned potential took the relaxation's first steps, and DFT finished it. No distortion of lower symmetry was looked for, except any that an order of spins or orbitals brings, so the crystal may be unstable against one.", "The hull is built from a list of measured and predicted phases of these elements, in the same method. Most of those were relaxed by a learned potential and then loosely by DFT, which in a few left the potential's cell as it was.", "In our tests the cohesive energies of 22 transition metals missed by 0.4 eV per atom on average, and a compound carries its elements' errors in proportion.", "The formation energy is relative to fcc Sr (ferromagnetic in r²SCAN, unlike the real metal; the moments lower that metal by about 8 meV per Sr atom), fcc Cu and orthorhombic S₈.", "r²SCAN puts Cu's and Ag's filled d levels too high, so such a compound's gap is typically 0.6 to 1.1 eV too narrow, and can close."], "values": {"formation_energy_eV_per_atom": -1.06, "energy_above_hull_meV_per_atom": 59, "cohesive_energy_eV_per_atom": 4.16, "band_gap_eV": 1.36, "gap_is_direct": false, "least_direct_gap_eV": 1.44, "density_g_per_cm3": 5.2, "volume_Å3_per_atom": 17.8, "magnetic_order": "none", "dimensions_of_bonding": 3, "is_polar": false, "nearest_neighbours_Å": {"Cu–S": 2.39, "Sr–S": 3.14}, "neighbours": {"Sr": "8 S at 3.14 Å [SrS₈ cube]", "Cu": "4 S at 2.39 Å and 4 Cu at 2.67 Å [CuS₄ tetrahedron, angles 104 to 112°]", "S": "4 Cu at 2.39 Å and 4 Sr at 3.14 Å"}, "shortest_distances_of_other_pairs_Å": {"Sr–Cu": 3.65, "Sr–Sr": 3.77}, "lowest_mixture_of_other_formulas": [{"formula": "Cu3S2", "space_group": "P-42_1m", "share_of_atoms": 0.5, "formation_energy_eV_per_atom": -0.267, "structure_is_by_analogy": true}, {"formula": "SrS", "space_group": "Fm-3m", "share_of_atoms": 0.4, "formation_energy_eV_per_atom": -2.464, "structure_is_from": "the Materials Project"}, {"formula": "Cu", "share_of_atoms": 0.1}], "energy_above_that_mixture_meV_per_atom": 59}, "structure": {"cell": {"a": 3.772, "c": 12.515}, "sites": [["Sr", "2a", 0, 0, 0], ["Cu", "4d", 0, 0.5, 0.25], ["S", "4e", 0, 0, 0.3671]], "relaxed_in": "r²SCAN", "before_relaxation": {"source": "a calculated one from the Open Quantum Materials Database", "space_group": "I4/mmm", "cell": {"a": 3.78, "c": 12.427}, "sites": [["Sr", "2a", 0, 0, 0], ["Cu", "4d", 0, 0.5, 0.25], ["S", "4e", 0, 0, 0.3681]]}}, "notes_on_the_results": {"notes": ["Through its 8 S, Sr shares faces with 4 Sr, edges with 4 Sr and 8 Cu, and corners with 16 Cu. Through its 4 S, Cu shares edges with 4 Sr and 4 Cu, and corners with 8 Sr and 4 Cu (Cu–S–Cu 104°).", "Another structure of this formula, one built by analogy in space group Pnma, lies 47 meV per atom below the crystal. That structure has a formation energy of −1.108 eV per atom and 18.0 Å³ per atom, and is listed with 20 atoms in its primitive cell. On its own mesh of k-points, that structure's gap is 1.2 eV in r²SCAN.", "The relaxed crystal is itself among the listed phases, one built by analogy with a form of BaCu₂S₂.", "No moments survive from a start with parallel spins.", "The band gap is indirect, from a point near k = (0.11, 0.11, 1) to Γ. The least direct gap lies at Γ. Here k is in the reciprocal axes of the conventional cell."]}, "run_times": {"relaxation_and_ground_state": ["The learned potential PET-MAD, first guess at the structure, which DFT may not use (5 atoms): 17 s on 4 vCPUs (AMD EPYC).", "r²SCAN single point, 2 runs (5 atoms): 4 s (100 k-points, spin-polarised) and 7 s (400 k-points) on 4 vCPUs.", "r²SCAN relaxation (5 atoms, 100 k-points, 4 steps): 6 s on 4 vCPUs (Intel Xeon).", "r²SCAN single point with band energies, 4 runs (5 atoms, 100 k-points): from 6 s (bands at 66 k-points) to 7 s (bands at 16 k-points) on 4 vCPUs, summing to 26 s.", "Together these used 4.0 vCPU-minutes."]}}